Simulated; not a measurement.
{"molecule": "Ru(CO)2", "what": "How dicarbonylruthenium ionises, takes up an electron and breaks into ions, in the gas", "formula": "C2O2Ru", "ligands": {"CO": "carbonyl"}, "about": "Each species is calculated as one molecule in vacuum, in its lowest form found. Molecules are chosen to fill series, and some have never been made.", "series": ["The ions of M(CO)2, in the gas", "The ions of Ru(CO)L (L neutral), in the gas", "The ions of RuL2 (L neutral), in the gas", "The ions of Ru(allyl)ₙ(CO)2, in the gas", "The ions of RuHₙ(CO)2, in the gas", "The ions of RuFₙ(CO)2, in the gas", "The ions of RuClₙ(CO)2, in the gas", "The ions of RuBrₙ(CO)2, in the gas", "The ions of RuIₙ(CO)2, in the gas", "The ions of Ru(acac)ₙ(CO)2, in the gas", "The ions of Ru(Me-amd)ₙ(CO)2, in the gas", "The ions of Ru(CO)ₙ, in the gas", "The ions of Ru(CO)₂₋ₙ(PF3)ₙ, in the gas", "Ions by the loss of CO from M(CO)2, in the gas", "Ions by the loss of CO from Ru(CO)L (L neutral), in the gas", "Ions by the loss of L from Ru(CO)L (L neutral), in the gas", "Ions by the loss of L from RuL2 (L neutral), in the gas", "Ions by the loss of CO from Ru(allyl)ₙ(CO)2, in the gas", "Ions by the loss of CO from RuHₙ(CO)2, in the gas", "Ions by the loss of CO from RuFₙ(CO)2, in the gas", "Ions by the loss of CO from RuClₙ(CO)2, in the gas", "Ions by the loss of CO from RuBrₙ(CO)2, in the gas", "Ions by the loss of CO from RuIₙ(CO)2, in the gas", "Ions by the loss of CO from Ru(acac)ₙ(CO)2, in the gas", "Ions by the loss of CO from Ru(Me-amd)ₙ(CO)2, in the gas", "Ions by the loss of CO from Ru(CO)ₙ, in the gas"], "method": {"program": "PySCF 2.15.1, with density fitting. Our own code converges most of its orbitals, by direct minimisation, moves the atoms, and does some of its sums in a faster order.", "structures": "Relaxed in ωB97X-D3(BJ) and def2-TZVP (def2-SVP on C and H past 12 atoms), with core potentials beyond Kr, and with diffuse s and p functions for an anion. Differences of its forces gave the harmonic vibrations. Hirshfeld's charges and spins rest on spherical, spin-restricted Hartree–Fock atoms in their ground configurations, with fractional fillings.", "search": "A neutral's shapes, conformers and spins were searched with the learned potential OrbMol-v2, and then with DFT. Each ion was relaxed in its likely spins, first in def2-SVP, from the neutral's structure, from forms that the potential proposed and, with up to 8 atoms, from stretched and bent ones. It's the lowest form that any start reached, even if its bonds changed. Other isomers weren't searched for, and may lie lower.", "energies": "Differences of single points on those structures, with all electrons and scalar relativity (X2C), in x2c-TZVPPall with diffuse s, p and d functions (on H, x2c-TZVPall with a diffuse s). Each electronic state is the lowest found in ωB97X-D3(BJ), and the other methods start from it. Open shells are unrestricted, and so is a singlet where that was found to lower it. The main method is ωB97M-V, whose VV10 term is added after convergence, and B2GP-PLYP is a double hybrid. Each species has the spin that is lowest in ωB97M-V, unless all three other functionals put another lower. PBE0, and r²SCAN more so, tend to spread a hole or an extra electron too widely, which makes such ions too stable. An anion counts only if it holds its electron, in ωB97M-V and at its own structure, since the energy of one that doesn't depends on the basis.", "CCSD(T)": "On BHandHLYP's determinant of the same state, in x2c-QZVPPall with diffuse s to f functions (on H, x2c-TZVPPall with diffuse s and p). The empty orbitals are cut to the natural ones with fillings over about 10⁻⁴, and MP2 adds the rest. The valence is correlated, with the outer core of groups 1 to 12 and the filled d shell of groups 13 and 14. It isn't extrapolated to a complete basis.", "shared_terms": "Every method's value includes the same spin–orbit shift, from two-component X2C with Boettger's screening, in a split-valence basis, with 30% exact and 70% non-collinear Slater exchange, whose spin part is scaled where a transition metal's spin would otherwise change. In tests that scaling itself lowered a state by up to 0.14 eV (2% of an ionisation energy), and which states had it isn't recorded. The shift can also miss much of a degenerate level's lowering, which matters most in small radicals of heavy metals. Adiabatic values and thresholds are for 0 K, with the same unscaled zero-point energies. Vertical ones have none. An affinity is positive where the anion lies below the neutral.", "neutrals_whose_search_was_refined_in_PBE0-D3(BJ)_in_dft": ["Ru(CO)2", "CO"]}, "checks_against_measurements": ["On 24 measured vertical ionisation energies of transition metals' compounds (d⁰ and d¹⁰ halides and oxides, metallocenes and two carbonyls), ωB97M-V is off by a mean of 0.22 eV (2.3%), which passes the limit of 5% that was set beforehand, as do its trends. It had no case like this one, so this counts as unchecked.", "On 23 measured adiabatic ionisation energies of transition metals' compounds (small oxides, carbonyls, Cp compounds and three monofluorides), ωB97M-V is off by a mean of 0.22 eV (2.9%), which passes the limit of 5% that was set beforehand, as do its trends. It had no case like this one, so this counts as unchecked.", "On 36 measured adiabatic electron affinities of transition metals' compounds (mostly oxides and carbonyls, with only two halides), ωB97M-V is off by a mean of 0.20 eV (9.8%), which passes the limit of 12% that was set beforehand, as do its trends. It had no case like this one, so this counts as unchecked.", "On 14 measured vertical detachment energies (two thirds of them of metal halides' closed-shell anions), ωB97M-V is off by a mean of 0.13 eV (2.7%), but that is too few to judge. It gave no value for 1 more. Its mean signed error is -2.0%, and its largest is 0.22 eV. Its differences between related molecules are 17% off, and 5 of the 5 that are clearly not zero have the right sign. The other methods' mean errors are PBE0-D3(BJ) 11.1% on 14, r²SCAN-D4 15.0% on 14, B2GP-PLYP-D3(BJ) 5.4% on 14, CCSD(T) 1.2% on 14.", "On 16 measured thresholds of dissociative ionisation (of halomethanes, three hydrides and three carbonyls), ωB97M-V is off by a mean of 0.25 eV (2.1%), which passes the limit of 3% that was set beforehand, as do its trends. It had no case like this one, so this counts as unchecked.", "Vertical affinities and the other thresholds have no check of their own."], "check_of_the_search": "120 of these molecules, of up to 25 atoms, were drawn at random and calculated again from other starts, with twice the search. Of 63 main-group ones, 59 kept their ionisation energies and adiabatic affinity within 0.05 eV (about 0.5% of an ionisation energy), and in 1 a value changed by over 0.2 eV or only one search found the ion. Of 57 with a transition metal, 54 kept their ionisation energies and adiabatic affinity within 0.05 eV (about 0.5% of an ionisation energy), and in none a value changed by over 0.2 eV or only one search found the ion.", "check_in_a_second_code": "Psi4 1.11 repeated ωB97M-V's single points for 56 small molecules drawn at random, from its own first guess and with no search for the electronic state. Of 99 adiabatic ionisation energies and affinities, 88 agree within 0.02 eV (about 0.2% of an ionisation energy, or 1% of an affinity), and 9 differ by over 0.1 eV. In 8 of those Psi4's total energies are the higher, as they would be if it stopped in a higher state. The median difference is 0.3 meV. ", "doubts": ["Some of these results are doubtful; see the notes after them."], "ionisation": {"vertical_ionisation_energy": {"eV": {"ωB97M-V": 7.45, "PBE0-D3(BJ)": 7.56, "r²SCAN-D4": 7.63, "B2GP-PLYP-D3(BJ)": 7.89, "CCSD(T)": 7.74}, "agreement": "They agree on its sign, and span 0.44 eV (6% of ωB97M-V's).", "of_which_eV": {"spin–orbit": -0.01}}, "adiabatic_ionisation_energy": {"eV": {"ωB97M-V": 7.21, "PBE0-D3(BJ)": 7.44, "r²SCAN-D4": 7.6, "B2GP-PLYP-D3(BJ)": 7.82, "CCSD(T)": 7.63}, "agreement": "They agree on its sign, and span 0.61 eV (8% of ωB97M-V's).", "of_which_eV": {"zero-point": 0.0, "spin–orbit": -0.01}}, "the_ion's_relaxation_from_the_neutral's_structure_in_ωB97M-V_eV": -0.23, "the_orbital_that_is_emptied_in_ωB97M-V": {"percent_on": {"Ru 4d": 81, "Ru 5s": 14}, "rms_radius_Å": 1.3, "without_that_electron_it_is_a": "doublet"}}, "attachment": {"vertical_electron_affinity": {"eV": {"ωB97M-V": 0.83, "PBE0-D3(BJ)": 0.99, "r²SCAN-D4": 1.12, "B2GP-PLYP-D3(BJ)": 1.03, "CCSD(T)": 1.02}, "agreement": "They agree on its sign, and span 0.29 eV (35% of ωB97M-V's).", "of_which_eV": {"spin–orbit": 0.05}}, "adiabatic_electron_affinity": {"eV": {"ωB97M-V": 1.18, "PBE0-D3(BJ)": 1.37, "r²SCAN-D4": 1.5, "B2GP-PLYP-D3(BJ)": 1.38, "CCSD(T)": 1.32}, "agreement": "They agree on its sign, and span 0.32 eV (27% of ωB97M-V's).", "of_which_eV": {"zero-point": 0.05, "spin–orbit": 0.02}}, "anion's_vertical_detachment_energy": {"eV": {"ωB97M-V": 1.85, "PBE0-D3(BJ)": 1.97, "r²SCAN-D4": 2.02, "B2GP-PLYP-D3(BJ)": 2.25, "CCSD(T)": 2.13}, "agreement": "They agree on its sign, and span 0.40 eV (22% of ωB97M-V's).", "of_which_eV": {"spin–orbit": 0.0}}, "the_ion's_relaxation_from_the_neutral's_structure_in_ωB97M-V_eV": -0.34, "the_extra_electron's_orbital_in_the_relaxed_anion_in_ωB97M-V": {"percent_on": {"Ru 4d": 49, "C 2p": 21, "O 2p": 14, "C 2s": 10, "beyond the free atoms' filled and partly filled shells": 7}, "rms_radius_Å": 1.9, "without_that_electron_it_is_a": "triplet"}}, "breaking": {"a_threshold_is": "The least energy that an electron has to bring, for two parts at rest in their lowest forms. An ion can appear later than that, since no barrier or rate of breaking is calculated, and attachment happens only at the molecule's resonances, which aren't calculated either. A negative threshold means that the step gives out energy. To break a bond into neutrals or an ion pair, an electron usually has to excite the molecule first, which can take several eV more than the energy given. Only the breaks that are listed were calculated, and another, such as one within a ligand or the loss of H2 or HX, may need less.", "breaks": [{"parts": [{"species": "Ru(CO)", "name": "carbonylruthenium", "spins": {"Ru(CO)": "triplet", "Ru(CO)⁺": "quartet", "Ru(CO)⁻": "doublet"}, "in_ωB97M-V_eV": {"adiabatic ionisation energy": 7.4, "adiabatic electron affinity": 0.92}}, {"species": "CO", "name": "carbon monoxide", "spins": {"CO": "singlet", "CO⁺": "doublet"}, "in_ωB97M-V_eV": {"adiabatic ionisation energy": 14.21}, "notes": ["No form of CO⁻ was found that holds its electron and lies less than 1 eV above CO, in ωB97X-D3(BJ) and without zero-point energy."]}], "thresholds": [{"bond dissociation energy at 0 K": "Ru(CO)2 → Ru(CO) + CO", "eV": {"ωB97M-V": 1.53, "PBE0-D3(BJ)": 1.85, "r²SCAN-D4": 2.06, "B2GP-PLYP-D3(BJ)": 2.09, "CCSD(T)": 1.9}, "agreement": "They agree on its sign, and span 0.56 eV (37% of ωB97M-V's).", "of_which_eV": {"zero-point": -0.11, "spin–orbit": -0.04}}, {"dissociative ionisation": "e⁻ + Ru(CO)2 → Ru(CO)⁺ + CO + 2 e⁻", "eV": {"ωB97M-V": 8.92, "PBE0-D3(BJ)": 9.44, "r²SCAN-D4": 9.86, "B2GP-PLYP-D3(BJ)": 9.77, "CCSD(T)": 9.43}, "agreement": "They agree on its sign, and span 0.94 eV (11% of ωB97M-V's).", "of_which_eV": {"zero-point": -0.11, "spin–orbit": -0.02}, "dissociation_energy_of_Ru(CO)2⁺_into_these_in_ωB97M-V_eV": 1.71}, {"dissociative ionisation": "e⁻ + Ru(CO)2 → Ru(CO) + CO⁺ + 2 e⁻", "eV": {"ωB97M-V": 15.74, "PBE0-D3(BJ)": 15.83, "r²SCAN-D4": 15.9, "B2GP-PLYP-D3(BJ)": 16.11, "CCSD(T)": 15.9}, "agreement": "They agree on its sign, and span 0.37 eV (2% of ωB97M-V's).", "of_which_eV": {"zero-point": -0.1, "spin–orbit": -0.04}, "dissociation_energy_of_Ru(CO)2⁺_into_these_in_ωB97M-V_eV": 8.53}, {"dissociative attachment": "e⁻ + Ru(CO)2 → Ru(CO)⁻ + CO", "eV": {"ωB97M-V": 0.61, "PBE0-D3(BJ)": 0.82, "r²SCAN-D4": 0.86, "B2GP-PLYP-D3(BJ)": 1.01, "CCSD(T)": 0.57}, "agreement": "They agree on its sign, and span 0.44 eV (72% of ωB97M-V's).", "of_which_eV": {"zero-point": -0.11, "spin–orbit": -0.05}, "dissociation_energy_of_Ru(CO)2⁻_into_these_in_ωB97M-V_eV": 1.79}, {"ion pair": "e⁻ + Ru(CO)2 → Ru(CO)⁻ + CO⁺ + e⁻", "eV": {"ωB97M-V": 14.82, "PBE0-D3(BJ)": 14.8, "r²SCAN-D4": 14.7, "B2GP-PLYP-D3(BJ)": 15.04, "CCSD(T)": 14.57}, "agreement": "They agree on its sign, and span 0.47 eV (3% of ωB97M-V's).", "of_which_eV": {"zero-point": -0.11, "spin–orbit": -0.05}}]}], "notes": ["In ωB97M-V the lowest dissociative ionisation here is e⁻ + Ru(CO)2 → Ru(CO)⁺ + CO + 2 e⁻, at 8.92 eV. It's the lowest in the other methods too."]}, "structures": [{"species": "Ru(CO)2", "spin": "singlet", "spins_relaxed": ["singlet", "triplet"], "electronic_energies_of_other_low_spins_over_this_one_eV": {"triplet": {"ωB97M-V": 0.15, "PBE0-D3(BJ)": 0.15, "r²SCAN-D4": 0.15, "B2GP-PLYP-D3(BJ)": 0.43}}, "in_ωB97X-D3(BJ)": {"parts": [{"part": "Ru", "count": 1, "Hirshfeld_charge_e": 0.25}, {"part": "CO", "count": 2, "distances_Å": {"Ru–C": 1.795}, "Hirshfeld_charge_e": -0.13}], "angles_degrees": {"C–Ru–C": [86]}, "zero_point_energy_eV": 0.453, "harmonic_wavenumbers_cm⁻¹": "113 393 420 431 549 556 692 2034 2116", "atoms_Å": "Ru 0.000 0.000 0.000; C 1.240 1.160 -0.580; O 2.034 1.903 -0.956; C 0.811 0.134 1.595; O 1.329 0.217 2.619"}}, {"species": "Ru(CO)2⁺", "spin": "doublet", "⟨S²⟩_in_ωB97M-V": 0.75, "spins_relaxed": ["doublet", "quartet"], "electronic_energies_of_other_low_spins_over_this_one_eV": {"quartet": {"ωB97M-V": 0.28, "PBE0-D3(BJ)": 0.34, "r²SCAN-D4": 0.52, "B2GP-PLYP-D3(BJ)": 0.33}}, "starts_relaxed": {"by the learned potential": 32, "by DFT": 10}, "in_ωB97X-D3(BJ)": {"parts": [{"part": "Ru", "count": 1, "Hirshfeld_charge_e": 0.72, "Hirshfeld_spin": 0.99}, {"part": "CO", "count": 2, "distances_Å": {"Ru–C": 1.87}, "Hirshfeld_charge_e": 0.14, "Hirshfeld_spin": 0.01}], "angles_degrees": {"C–Ru–C": [87]}, "zero_point_energy_eV": 0.454, "harmonic_wavenumbers_cm⁻¹": "110 387 389 397 454 477 635 2213 2263", "atoms_Å": "Ru 0.000 0.000 0.000; C 1.288 1.206 -0.620; O 2.067 1.932 -0.987; C 0.827 0.114 1.674; O 1.329 0.187 2.679"}}, {"species": "Ru(CO)2⁻", "spin": "doublet", "⟨S²⟩_in_ωB97M-V": 0.76, "spins_relaxed": ["doublet", "quartet"], "starts_relaxed": {"by the learned potential": 18, "by DFT": 10}, "in_ωB97X-D3(BJ)": {"parts": [{"part": "Ru", "count": 1, "Hirshfeld_charge_e": -0.09, "Hirshfeld_spin": 1.08}, {"part": "CO", "count": 2, "distances_Å": {"Ru–C": 1.844}, "Hirshfeld_charge_e": -0.46, "Hirshfeld_spin": -0.04}], "angles_degrees": {"C–Ru–C": [123]}, "zero_point_energy_eV": 0.405, "harmonic_wavenumbers_cm⁻¹": "68 313 316 398 526 530 611 1842 1929", "atoms_Å": "Ru 0.000 0.000 0.000; C 0.724 0.722 -1.534; O 1.013 1.412 -2.442; C -1.235 0.898 1.033; O -1.986 1.682 1.486"}}], "notes_on_the_results": {"doubts": ["ωB97M-V is 0.51 eV from CCSD(T) for e⁻ + Ru(CO)2 → Ru(CO)⁺ + CO + 2 e⁻ (and over 0.35 eV for the adiabatic ionisation energy and 1 more threshold), so the main value is unsure.", "CCSD(T) is unsure, since its triples move it by 0.88 eV for e⁻ + Ru(CO)2 → Ru(CO)⁺ + CO + 2 e⁻.", "In the reference determinant of CCSD(T), Ru(CO)⁻ is a mixture of spins (⟨S²⟩ is 1.14, against 0.75 for a pure doublet), which makes CCSD(T) and B2GP-PLYP-D3(BJ) less sure.", "In B2GP-PLYP-D3(BJ), Ru(CO)2⁻ at the neutral's structure slid away from the electronic state that it started in."]}, "run_times": ["ωB97X-D3(BJ) relaxations of a neutral species, with its vibrations, and its single points in four functionals and with spin–orbit coupling, and its ions at that structure, its Hartree–Fock orbitals and its dipole in small fields, in PySCF, 3 runs (2 to 5 atoms): 21 to 616 s each on 4 vCPUs (AMD EPYC).", "CCSD(T) in a quadruple-zeta basis, in PySCF, 6 runs (5 atoms): 101 to 974 s each on 16 vCPUs (AMD EPYC, Intel Xeon).", "search over the ions' shapes, conformers and spins, with the learned potential OrbMol-v2, 2 runs (3 to 5 atoms): 17 to 22 s each on 4 vCPUs (AMD EPYC).", "ωB97X-D3(BJ) relaxations of a cation, with its vibrations, and its single points in four functionals and with spin–orbit coupling, in PySCF, 3 runs (2 to 5 atoms): 26 to 617 s each on 4 vCPUs (AMD EPYC, Intel Xeon).", "ωB97X-D3(BJ) relaxations of an anion, with its vibrations, and its single points in four functionals and with spin–orbit coupling, in PySCF, 2 runs (3 to 5 atoms): 444 to 1,019 s each on 4 vCPUs (AMD EPYC).", "search over shapes, conformers and spins, with the learned potential OrbMol-v2 (3 atoms): 12 s on 4 vCPUs (AMD EPYC).", "CCSD(T) in a quadruple-zeta basis, in PySCF, 3 runs (3 atoms): 122 to 345 s each on 8 vCPUs (AMD EPYC).", "CCSD(T) in a quadruple-zeta basis, in PySCF, 2 runs (2 atoms): 7 to 11 s each on 4 vCPUs (AMD EPYC).", "ωB97X-D3(BJ) relaxations of an anion, in PySCF (2 atoms): 14 s on 4 vCPUs (AMD EPYC)."]}